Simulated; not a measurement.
{"reaction": "Zr(NHiPr)(NMe2)3 → ZrH(NMe2)3 + HN=CMe2", "what": "β-Hydride elimination from NHiPr in tris(dimethylamido)(isopropylamido)zirconium, in the gas", "ligands": {"NHiPr": "isopropylamido", "NMe2": "dimethylamido"}, "about": "Each species is calculated as one uncharged molecule in vacuum, in its lowest form found, whatever its form in a real solid, liquid or vapour. Molecules are chosen to fill series, and some have never been made.", "series": ["β-Hydride elimination from NHiPr in M(NHiPr)(NMe2)3, in the gas", "β-Hydride elimination from X in Zr(NMe2)3X, in the gas"], "method": {"program": "The DFT code, in Gaussian basis sets, with all electrons and scalar relativity (X2C).", "structures": "Shapes, conformers and spins were searched with the learned potential OrbMol-v2. The lowest few of each spin were then relaxed in PBE0-D3(BJ), which also gave the harmonic vibrations. That used x2c-TZVPPall on C and H, and the energies' basis on other atoms.", "energies": "Single points on those structures, each with a search for lower electronic states, in x2c-TZVPPall (quadruple zeta from K on) with added diffuse functions, and with no counterpoise correction. Open shells are unrestricted, and so is a singlet where that lowers it. Each species has the spin that is lowest in ωB97M-V, which is the main method. ωB97M(2) is a double hybrid.", "CCSD(T)": "On restricted Hartree–Fock orbitals, in x2c-TZVPPall, plus MP2's change on going to x2c-QZVPPall with added diffuse functions. Hf to Hg instead have cc-pwCVTZ-PP and cc-pwCVQZ-PP, with core potentials. The valence is correlated, with any shells just under it, and the rest is frozen. It isn't extrapolated to a complete basis.", "thermal_terms": "An ideal gas at 1 bar, of rigid rotors with PBE0-D3(BJ)'s unscaled harmonic vibrations. The entropy of modes under about 100 cm⁻¹ is damped by Grimme's formula. Only one conformer counts, so entropies and free energies of floppy molecules are rough. All the methods share these terms, and the spin–orbit shift.", "charges_and_bond_orders": "Intrinsic charges and spin populations come from the DFT code's own form of intrinsic atomic orbitals, and bond orders are Wiberg–Mayer indices in similar orbitals.", "spin_orbit_coupling": "Its shift is that of self-consistent two-component PBE0, in a triple-zeta basis with spin–orbit core potentials on heavy atoms. A light degenerate radical has its first-order lowering instead, and a free F, Cl or Br atom has its hydride's shift plus that lowering (an atom's from the DFT code's built-in PBE atom)."}, "check_against_measurements": "This kind of step is unchecked, as the check had no such case. On 16 measured enthalpies of reductive elimination (of H2, CH4, SiH4 or a halogen, mostly from groups 13 and 14), ωB97M-V is off by a mean of 11 kJ/mol (3.7%), and passes the marks that were set beforehand.", "check_of_the_search": "Of 139 random reactions that were searched again, with 2.5 times the effort and other random starts, 0 of 263 species and 2 of 32 saddles came out over 4 kJ/mol lower. The largest fall in a barrier was 41 kJ/mol (13%). The reaction enthalpies moved by a mean of 0.1 kJ/mol (0.04%). That leaves out 1 whose repeat hadn't ended.", "products_less_reactants": {"enthalpy_at_298_K_kJ_per_mol": {"ωB97M-V": 169.9, "PBE0-D3(BJ)": 178.6, "r²SCAN-D4": 172.0, "ωB97M(2)": 173.0, "CCSD(T)": 173.2}, "agreement": "The 5 values agree on its sign. They span 9 kJ/mol, or 5% of ωB97M-V's.", "its_parts_kJ_per_mol": {"ωB97M-V electronic energy": 187.2, "spin–orbit shift": 0.0, "PBE0-D3(BJ) zero-point energy": -17.5, "heating to 298 K": 0.2}, "PBE0-D3(BJ)_entropy_at_298_K_J_per_mol_K": 174, "ωB97M-V_Gibbs_energy_at_1_bar_kJ_per_mol": {"298 K": 118, "500 K": 80, "700 K": 42}, "D3(BJ)_dispersion's_part_of_PBE0's_value_kJ_per_mol": 21.4}, "barrier": {"path": "One step, in the reactant's spin, in which a hydrogen moves from the ligand's β carbon to the centre, through a four-membered ring. No other mechanism was searched, and one may be faster.", "search": "It's the lowest found in 40 tries with the learned potential OrbMol-v2, refined in PBE0-D3(BJ). It was followed downhill to both sides in PBE0-D3(BJ) too. ", "check_against_measurements": "This reaction counts as unchecked, as the check had too few cases like it. A check on 9 measured activation energies (of β-hydride elimination from alkyls of B, Al and Ga, and of the decay of SiH4, Si2H6 and GeH4) missed its marks, as only 5 gave a saddle in PBE0. With ωB97M-V added for such saddles, 9 of the same cases give one, and ωB97M-V is off by a mean of 10 kJ/mol (6.3%), and most on Si2H6, whose saddle lies under its products. Its changes between like molecules are 83% off, and too few are clear for a verdict.", "notes": ["In enthalpy the saddle lies below the separate products, so parting those takes more than this barrier."], "from_the_separate_reactants_to_the_saddle_without_tunnelling": {"enthalpy_at_298_K_kJ_per_mol": {"ωB97M-V": 137.5, "PBE0-D3(BJ)": 145.8, "r²SCAN-D4": 139.1, "ωB97M(2)": 141.6, "CCSD(T)": 142.5}, "agreement": "The 5 values agree on its sign. They span 8 kJ/mol, or 6% of ωB97M-V's.", "its_parts_kJ_per_mol": {"ωB97M-V electronic energy": 152.4, "spin–orbit shift": 0.0, "PBE0-D3(BJ) zero-point energy": -13.1, "heating to 298 K": -1.8}, "PBE0-D3(BJ)_entropy_at_298_K_J_per_mol_K": -16, "ωB97M-V_Gibbs_energy_at_1_bar_kJ_per_mol": {"298 K": 142, "500 K": 144, "700 K": 146}, "D3(BJ)_dispersion's_part_of_PBE0's_value_kJ_per_mol": -2.7}, "saddle_in_PBE0-D3(BJ)": {"imaginary_wavenumber_cm⁻¹": 132, "breaking": [{"bond": "C–H", "length_Å": 2.154, "order": 0.11}, {"bond": "Zr–N", "length_Å": 2.352, "order": 0.37}], "forming": [{"bond": "Zr–H", "length_Å": 1.946, "order": 0.6}], "moving_hydrogen's_intrinsic_charge_e": -0.36, "centre's_intrinsic_charge_e": 1.31, "atoms_Å": "Zr 0.000 0.000 0.000; C -1.626 0.587 2.950; C -1.215 -0.770 2.477; C -2.186 -1.879 2.720; N 0.021 -0.972 2.142; H -0.920 1.346 2.620; H -2.628 0.837 2.606; H -1.635 0.567 4.046; H -1.862 -0.311 0.475; H -1.861 -2.807 2.252; H -2.273 -2.038 3.800; H -3.171 -1.613 2.342; H 0.195 -1.960 1.970; C 0.091 0.932 -2.659; N -0.936 0.479 -1.750; C -2.239 0.493 -2.345; H 0.164 0.297 -3.554; H -0.073 1.967 -2.993; H 1.083 0.913 -2.181; H -2.287 -0.151 -3.237; H -2.976 0.141 -1.626; H -2.529 1.505 -2.671; C 0.469 3.079 0.147; N 0.846 1.775 0.630; C 1.922 1.855 1.584; H 1.310 3.595 -0.341; H 0.127 3.731 0.965; H -0.344 3.003 -0.577; H 2.180 0.865 1.968; H 1.649 2.476 2.452; H 2.829 2.297 1.146; C 1.004 -2.426 -1.695; N 1.230 -1.578 -0.552; C 2.461 -1.906 0.115; H 0.924 -3.486 -1.410; H 1.825 -2.355 -2.426; H 0.078 -2.149 -2.203; H 2.633 -1.251 0.974; H 2.466 -2.943 0.489; H 3.332 -1.807 -0.551"}}, "rates": {"method": "Transition-state theory for this one path, with no tunnelling or recrossing. It's capped where the step or its reverse would outrun the collisions of hard spheres 5 Å across. It's the forward rate alone, in the high-pressure limit, so a small molecule at a reactor's pressure can be far slower, and a surface far faster. The rates aren't checked against measurements, and an error of 10 kJ/mol changes one 8-fold at 300 °C. The methods share their entropies, whose error can be tenfold too, and isn't in the spread.", "200 °C": {"log10_of_the_rate_per_s": {"ωB97M-V": -2.9, "PBE0-D3(BJ)": -3.8, "r²SCAN-D4": -3.1, "ωB97M(2)": -3.4, "CCSD(T)": -3.5}, "spread_across_methods_in_powers_of_ten": 0.9, "in_ωB97M-V": {"set_by": "the saddle", "ΔH_kJ_per_mol": 137, "log10_of_the_prefactor_of_exp(−ΔH/RT)_per_s": 12.2}}, "300 °C": {"log10_of_the_rate_per_s": {"ωB97M-V": -0.1, "PBE0-D3(BJ)": -0.9, "r²SCAN-D4": -0.3, "ωB97M(2)": -0.5, "CCSD(T)": -0.6}, "spread_across_methods_in_powers_of_ten": 0.8, "in_ωB97M-V": {"set_by": "the saddle", "ΔH_kJ_per_mol": 137, "log10_of_the_prefactor_of_exp(−ΔH/RT)_per_s": 12.3}}, "400 °C": {"log10_of_the_rate_per_s": {"ωB97M-V": 1.8, "PBE0-D3(BJ)": 1.2, "r²SCAN-D4": 1.7, "ωB97M(2)": 1.5, "CCSD(T)": 1.5}, "spread_across_methods_in_powers_of_ten": 0.6, "in_ωB97M-V": {"set_by": "the saddle", "ΔH_kJ_per_mol": 137, "log10_of_the_prefactor_of_exp(−ΔH/RT)_per_s": 12.4}}}, "species": [{"species": "Zr(NHiPr)(NMe2)3", "name": "tris(dimethylamido)(isopropylamido)zirconium", "formula": "C9H26N4Zr", "spin": "singlet", "starts_relaxed": {"by the learned potential": 48, "by DFT, until clearly higher": 2}, "in_PBE0-D3(BJ)": {"bonds_to_the_centre": [{"ligand": "NHiPr", "count": 1, "distances_Å": {"Zr–N": 2.057}, "bond_order": 0.99, "relaxed_force_constant_N_per_m": 267, "ligand's_intrinsic_charge_e": -0.35}, {"ligand": "NMe2", "count": 2, "distances_Å": {"Zr–N": 2.041}, "bond_order": 0.97, "relaxed_force_constant_N_per_m": 280, "ligand's_intrinsic_charge_e": -0.33}, {"ligand": "NMe2", "count": 1, "distances_Å": {"Zr–N": 2.064}, "bond_order": 0.9, "relaxed_force_constant_N_per_m": 264, "ligand's_intrinsic_charge_e": -0.37}], "angles_degrees": {"N–Zr–N": [107, 108, 109, 111, 112]}, "centre's_charge_e": {"intrinsic": 1.39, "Bader": 2.4}, "dipole_moment_D": 0.37, "highest_filled_level_eV": -5.68, "orbital_gap_eV": 5.36, "zero_point_energy_kJ_per_mol": 927.1, "entropy_at_298_K_J_per_mol_K": 648, "strongest_harmonic_infrared_bands_[cm⁻¹,km/mol]": [[982, 361], [1287, 212], [2958, 447], [2965, 364], [2996, 196]], "atoms_Å": "Zr 0.000 0.000 0.000; C -2.469 0.916 2.211; C -2.260 -0.587 2.256; C -1.779 -1.023 3.634; N -1.338 -0.989 1.211; H -2.834 1.231 1.230; H -3.195 1.235 2.960; H -1.526 1.434 2.409; H -3.236 -1.063 2.076; H -1.625 -2.104 3.669; H -0.827 -0.539 3.866; H -2.501 -0.759 4.412; H -1.276 -2.001 1.173; C -0.167 1.428 -2.564; N -0.983 0.646 -1.668; C -2.343 0.521 -2.116; H -0.094 0.973 -3.563; H -0.556 2.449 -2.694; H 0.857 1.526 -2.179; H -2.405 0.030 -3.098; H -2.922 -0.074 -1.407; H -2.832 1.502 -2.217; C 0.253 2.973 0.807; N 0.813 1.653 0.931; C 1.996 1.650 1.751; H 0.972 3.684 0.371; H -0.054 3.384 1.781; H -0.631 2.964 0.164; H 2.422 0.646 1.827; H 1.788 1.998 2.774; H 2.781 2.305 1.342; C 1.928 -1.781 -1.783; N 1.451 -1.357 -0.494; C 2.154 -1.993 0.592; H 1.813 -2.866 -1.924; H 2.995 -1.550 -1.922; H 1.372 -1.285 -2.581; H 1.744 -1.683 1.560; H 2.069 -3.089 0.548; H 3.226 -1.747 0.596"}}, {"species": "ZrH(NMe2)3", "name": "tris(dimethylamido)hydridozirconium", "formula": "C6H19N3Zr", "spin": "singlet", "starts_relaxed": {"by the learned potential": 32, "by DFT, until clearly higher": 1}, "in_PBE0-D3(BJ)": {"bonds_to_the_centre": [{"ligand": "H", "count": 1, "distances_Å": {"Zr–H": 1.895}, "bond_order": 0.79, "relaxed_force_constant_N_per_m": 138, "ligand's_intrinsic_charge_e": -0.39}, {"ligand": "NMe2", "count": 3, "distances_Å": {"Zr–N": 2.027}, "bond_order": 1.02, "relaxed_force_constant_N_per_m": 295, "ligand's_intrinsic_charge_e": -0.29}], "angles_degrees": {"H–Zr–N": [106], "N–Zr–N": [112]}, "centre's_charge_e": {"intrinsic": 1.26, "Bader": 2.29}, "dipole_moment_D": 2.25, "highest_filled_level_eV": -6.14, "orbital_gap_eV": 5.85, "zero_point_energy_kJ_per_mol": 655.4, "entropy_at_298_K_J_per_mol_K": 526, "strongest_harmonic_infrared_bands_[cm⁻¹,km/mol]": [[569, 270], [977, 373], [1570, 390], [2975, 400], [3013, 220]], "atoms_Å": "Zr 0.000 0.000 0.000; H -0.863 1.528 0.715; C 2.307 0.730 -2.099; N 0.935 0.617 -1.690; C 0.005 1.064 -2.700; H 2.513 0.130 -2.997; H 2.577 1.770 -2.335; H 2.974 0.381 -1.309; H 0.076 0.467 -3.621; H -1.031 0.986 -2.342; H 0.164 2.116 -2.969; C 1.421 -1.821 2.222; N 1.306 -0.637 1.416; C 2.342 0.332 1.683; H 1.364 -1.590 3.295; H 2.378 -2.335 2.051; H 0.622 -2.526 1.987; H 2.207 1.232 1.068; H 3.345 -0.063 1.465; H 2.333 0.666 2.729; C -1.991 -1.968 -1.564; N -1.457 -1.359 -0.378; C -2.120 -1.797 0.829; H -3.058 -1.741 -1.695; H -1.894 -3.063 -1.536; H -1.461 -1.614 -2.451; H -1.702 -1.291 1.711; H -3.193 -1.565 0.816; H -2.011 -2.878 0.992"}}, {"species": "HN=CMe2", "name": "2-propanimine", "formula": "C3H7N", "smiles": "CC(C)=N", "spin": "singlet"}], "run_times": ["search over shapes, conformers and spins, with the learned potential OrbMol-v2, 3 runs (11 to 40 atoms): 27 to 583 s each on 4 vCPUs (AMD EPYC).", "PBE0-D3(BJ) relaxations and vibrations, in the DFT code, 2 runs (29 to 40 atoms): 137 to 1,012 s each on 16 vCPUs (AMD EPYC).", "single points in four functionals, with PBE0's charges and bond orders, in the DFT code, 3 runs (29 to 40 atoms): 167 to 545 s each on 16 vCPUs (AMD EPYC, Intel Xeon).", "PBE0-D3(BJ) relaxations and vibrations, in the DFT code (11 atoms): 34 s on 4 vCPUs (AMD EPYC).", "single points in four functionals, with PBE0's charges and bond orders, in the DFT code (11 atoms): 56 s on 4 vCPUs (AMD EPYC).", "PBE0 single points without and with spin–orbit coupling, in the DFT code, 2 runs (40 atoms): 42 to 50 s each on 16 vCPUs (AMD EPYC, Intel Xeon).", "CCSD(T) in a triple-zeta basis, and MP2 in a quadruple-zeta one, in the DFT code, 3 runs (29 to 40 atoms): 46 to 119 s each on one H200.", "PBE0 single points without and with spin–orbit coupling, in the DFT code (29 atoms): 17 s on 8 vCPUs (AMD EPYC).", "PBE0 single points without and with spin–orbit coupling, in the DFT code (11 atoms): 6 s on 4 vCPUs (AMD EPYC).", "CCSD(T) in a triple-zeta basis, and MP2 in a quadruple-zeta one, in the DFT code (11 atoms): 25 s on 8 vCPUs (AMD EPYC).", "search for the saddle point, with the learned potential OrbMol-v2 (40 atoms): 1,625 s on 4 vCPUs (AMD EPYC).", "PBE0-D3(BJ) saddle search and vibrations, in the DFT code (40 atoms): 1,480 s on 16 vCPUs (AMD EPYC)."]}